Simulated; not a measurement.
{"title": "Ti dissolved in Al", "series": ["Guests in Al, on the host's site", "Ti in elemental metals, on the host's site"], "method": "Plane-wave PAW DFT in our DFT code, in a neutral periodic cell of the ideal crystal, of fixed size, at 0 K, with no zero-point energy or spin–orbit coupling. The learned potential PET-MAD-S 1.6 proposed starting structures, and gives none of the values. r²SCAN relaxed them with quicker settings: a 2×2×2 k-mesh, a smearing of 0.2 eV, coarser grids, larger cores for a host's late metals, and plane waves that fade out around 390 eV. r²SCAN's energies are single points at those structures, on a 9×9×9 mesh (interpolated from a coarser one) with that cutoff at 390 eV and a search for lower electronic and magnetic states, and are extrapolated from a smearing of 0.1 eV to none. PBEsol, RPBE and optB86b-vdW gave single points on the coarse mesh, with spin only where r²SCAN has moments and with those structures stretched to each one's own lattice, and take r²SCAN's correction for the mesh.", "definitions": "A solution energy is that of putting one guest atom in the crystal, and is positive where that costs energy. The guest comes from hexagonal close-packed Ti. A removed host atom joins the host. A relaxation volume is by how much the defect would swell a free crystal, from the cell's pressure. The strain energy is roughly what that swelling would take off the solution energy, and hasn't been taken off. A route's highest saddle includes the making of any vacancy, and so is its activation energy in equilibrium, along its easiest direction. Routes and sites that aren't listed aren't compared, and may be lower.", "known_errors": "These solution energies haven't been checked against measurements. In metals, solutes' activation energies by vacancies were on average 6% off the measured ones, and their differences 74%. That misses our mark for the differences. In tests, a final mesh 1.6 times as dense moved 9 solution energies by 0.03 eV on average (0.9% of their size, and 0.06 eV at most). Cells of twice the size moved 15 solution energies by 0.05 eV on average (1.4% of their size, and 0.19 eV at most). VASP in our DFT code's place moved 9 solution energies by 0.01 eV on average (0.3% of their size, and 0.03 eV at most).", "host": {"name": "Al", "structure": "face-centred cubic", "space_group": "Fm-3m (225)", "r²SCAN lattice constants, Å": [3.995, 3.995, 3.995], "r²SCAN bulk modulus, GPa": 91, "supercell": "108 sites, at least 11.98 Å from their images"}, "sites": {"on the Al site": {"solution energy, eV": {"r²SCAN": -1.14, "PBEsol": -1.03, "RPBE": -0.97, "optB86b-vdW": -1.01}, "agreement": "r²SCAN, PBEsol, RPBE and optB86b-vdW put it from -1.14 to -0.97 eV, a spread of 15% of r²SCAN's value.", "in r²SCAN": {"guest's nearest atoms' distances, Å": {"Al": [2.8, 2.8, 2.8, 2.8, 2.8, 2.8, 2.8, 2.8, 2.81, 2.81, 2.81, 2.81]}, "guest's moment, μB": 0.0, "relaxation volume, Å³": 0.7, "those distances in the perfect crystal, Å": {"Al": [2.82, 2.82, 2.82, 2.82, 2.82, 2.82, 2.82, 2.82, 2.82, 2.82, 2.82, 2.82]}, "guest's distance from the site, Å": 0.0, "largest move of a host atom, Å": 0.02, "strain energy of the fixed cell, eV": 0.0, "atoms around the guest (x y z from it, Å)": "Al -1.98 -1.98 0.00; Al 0.00 -1.98 -1.98; Al -1.98 0.00 -1.98; Al 0.00 -1.98 1.98; Al -1.98 0.00 1.98; Al 1.98 -1.98 0.00; Al 1.98 0.00 -1.98; Al 1.98 0.00 1.98; Al -1.98 1.98 0.00; Al 0.00 1.98 -1.98; Al 0.00 1.98 1.98; Al 1.98 1.98 0.00"}}}, "compared": {"each route's highest saddle over the guest on its lowest site, eV": {"by vacancies": {"r²SCAN": 2.35, "PBEsol": 2.17, "RPBE": 1.93, "optB86b-vdW": 1.96}}}, "run_times": ["r²SCAN relaxation of the perfect supercell, in our DFT code (108 atoms): 19 s on 16 vCPUs (AMD EPYC).", "r²SCAN single points at the full cutoff, on the fine mesh with a search for lower electronic states, and on the coarse mesh, in our DFT code, 2 runs (108 atoms): 17 to 25 s each on one H100.", "single points in PBEsol, RPBE, optB86b-vdW, in our DFT code, 2 runs (108 atoms): 7 to 13 s each on one H100.", "relaxations of a reference crystal or molecule in each functional, in our DFT code, 4 runs (1 to 2 atoms): 5 to 22 s each on 8 vCPUs (AMD EPYC, Intel Xeon).", "a search for single sites' forms with the learned potential PET-MAD-S 1.6, which only proposes structures (108 atoms): 57 s on 4 vCPUs (AMD EPYC).", "r²SCAN relaxations of one site, in our DFT code (108 atoms): 89 s on 8 vCPUs (AMD EPYC 9755)."]}